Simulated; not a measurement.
{"formula": "Sr5Bi3F", "space_group": "I4/mcm", "property": "refractive index and optical absorption", "method": {"name": "r²SCAN+rVV10 by independent particles, moved to HSE06's gap, without excitons, local fields, phonons or spin–orbit coupling", "program": "dft", "known_error": "In our test on PbTe, whose gap spin–orbit coupling nearly closes, this method falsely made it a solar cell of 28% efficiency."}, "notes": ["If p, d or f levels of Bi form a band edge, spin–orbit coupling mixes them, which can shrink the spread between polarisations.", "The onsets share the error of HSE06's gap. In our tests on 56 compounds of Tl, Pb or Bi, HSE06 without spin–orbit coupling missed the measured gap by 0.5 eV on average, and was usually too wide.", "The remaining notes are on the crystal's structure and ground state.", "Without spin–orbit coupling, the gap in r²SCAN+rVV10 of a compound of Pb, Bi or Po can be far wider than the real one, as it is in PbTe and Bi₂Te₃.", "With spin–orbit coupling a gap in r²SCAN+rVV10 is usually too narrow, so it needn't be nearer the real one than the gap without."], "caution": "Some of these results are doubtful; see the notes after them.", "structure": {"cell": {"a": 9.078, "c": 14.72}, "sites": [["Sr", "4c", 0, 0, 0], ["Sr", "16l", 0.1485, 0.6485, 0.1421], ["Bi", "4a", 0, 0, 0.25], ["Bi", "8h", 0.3449, 0.8449, 0], ["F", "4b", 0, 0.5, 0.25]], "relaxed_in": "r²SCAN+rVV10", "starting_structure": "a guess, made by putting other elements into another crystal's structure, and relaxing or resizing it with learned potentials"}, "values": {"refractive_index_at_long_wavelengths": 3.25, "electronic_permittivity": 10.6, "refractive_index_at_589_nm": 3.88, "refractive_index_at_589_nm_by_polarisation": {"across c": 3.94, "along c": 3.75}, "birefringence_at_long_wavelengths": 0.169, "birefringence_at_589_nm": 0.186, "abbe_number": null, "onset_of_direct_absorption_at_1_per_μm_eV": 0.78, "onset_above_band_gap_eV": 0.26, "onset_of_direct_absorption_at_10_per_μm_eV": 1.72, "direct_absorption_at_589_nm_per_μm": 21, "efficiency_of_an_ideal_solar_cell_0.5_μm_thick_by_direct_absorption_percent": 13.5}, "ground_state": {"method": "r²SCAN+rVV10", "program": "dft", "energy_above_hull_meV_per_atom": 0, "magnetic_order": "none"}, "notes_on_the_results": {"notes": ["Spin–orbit coupling takes much of HSE06's gap, so this spectrum, which lacks it, may be far from the real one.", "Every transition is moved up by 0.03 eV, which makes the least direct gap 0.52 eV, as in HSE06. That is also its band gap.", "The transition across r²SCAN+rVV10's least direct gap, at Γ, is allowed: its Kane energy 2|p|²/m is 2.59 eV, as a mean over polarisations (3.9 across c and 0.00 along c). That is summed over the 2 transitions within about 0.03 eV of the lowest.", "Some polarisation reaches 1 per μm at 0.64 eV, and at 1.05 eV all of them do, a spread of 0.41 eV. By axis, it is first reached at 0.64 eV across c and 1.05 eV along c.", "Up to 8 eV, the mean ε₂, smoothed, has a peak of 16 at 2.9 eV.", "Light of 589 nm lies above the direct gap, so the index there is the real part of a complex one, which we haven't tested and which can change fast with the wavelength. The mean index rises by 0.0208 from 656 to 486 nm, for an Abbe number of 138.5, which doesn't count, since the crystal absorbs at or near those wavelengths.", "Sunlight (AM1.5G) offers 66.3 mA/cm² above the band gap of 0.52 eV, of which a film 500 nm thick on a mirror, with no reflection at its front, absorbs 57.8. With only the radiative loss of a perfect absorber with that gap, a film's efficiency would be 13.5%.", "Spin–orbit coupling, which is left out, leaves little or no band gap, and may move the onsets too. A solar cell's efficiency could be far from this one."]}, "run_times": {"this_property": ["HSE06 single point with band energies (18 atoms, 3×3×3 k-mesh, bands at 2 k-points): 43 s on 16 vCPUs (AMD EPYC).", "r²SCAN+rVV10 single point with independent-particle optics (18 atoms, 75 k-points, 154 empty bands): 23 min on 4 vCPUs (AMD EPYC).", "r²SCAN+rVV10 single point with independent-particle optics (18 atoms, 75 k-points, 1 k-point for the optics, 75 empty bands): 25 s on 16 vCPUs (AMD EPYC).", "Together these used 1.9 vCPU-hours."]}}